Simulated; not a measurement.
{"material": "amorphous Ge₂₁As₉Se₇₀", "family": "infrared chalcogenide glasses", "design": {"base": "Se", "second": "As", "second_percent": 9, "third": "Ge", "third_percent": 21, "fourth": null, "fourth_percent": 0}, "nominal_atomic_percent": {"As": 9.0, "Ge": 21.0, "Se": 70.0}, "method": "One cell of this glass, which learned potentials quenched from the melt and DFT then relaxed. One cell's values scatter about the glass's. The melts were cooled under a load, which was chosen to bring six trial glasses near their measured densities. So fast a quench leaves more disorder than a real glass has, and the composition may really crystallise or unmix. VASP then calculated the cells in r²SCAN+rVV10 at one k-point, without spin. A cell counts as relaxed if no force is over 0.15 eV/Å. A learned potential proposes how the ions follow a strain or a field, and directions in which it slides are pinned. That can leave one cell's modulus a fifth too high. The moduli are Voigt's averages, an upper bound. Neighbours are counted within 0.4 Å of the sum of their covalent radii but not across four-membered rings, and their means are over the atoms. The mean bond length averages each kind of bond's median. The formation energy is from the elements' crystals and molecules, whose runs had their own cutoff and k-meshes, with no correction. The electrons' responses are plain r²SCAN's. The spectrum is of independent electrons on a finer mesh, with the empty bands raised by HSE06's shift. Tauc's line is fitted where α is 100,000 to 400,000 per cm. The index is at 1550 nm, from that spectrum alone. The index leaves out the defects' absorption, below the Tauc gap or under 0.25 eV in r²SCAN. A nearly gapless cell's index can be a fifth from the others'.", "check_against_measurements": {"summary": "Against measurements on chalcogenide films and glasses, this method's mean error, and its root-mean-square error in a change, were: density 3% low and 4% (32 cases, and 1 with no value); Young's modulus 14% low and 20% (32 cases); index 7% high and 11% (18 cases); dielectric constant κ 4% high and 24% (8 cases, and 2 with no value); Tauc gap 22% low and 29% (27 cases). Over amorphous materials of all sorts, they were 1% high and 2% for 50 bond lengths, and 1% high and 13% for 53 coordination numbers. Between like materials the Tauc gap did no better than predicting no change. There were too few cases to judge dielectric constant κ. No formation energy or thermal conductivity was compared.", "properties": {"density": {"bar": "met", "least_change_taken_as_resolved": "10%"}, "Young's modulus": {"bar": "missed, with an error in a change of 20%, against a bar of 13% and 44% for predicting no change", "least_change_taken_as_resolved": "22%"}, "refractive index": {"bar": "missed, with an error in a change of 11%, against a bar of 3.5% and 22% for predicting no change", "least_change_taken_as_resolved": "13%"}, "mean bond length": {"bar": "missed, with an error in a change of 2.7% among films, against a bar of 2% and 22% for predicting no change", "least_change_taken_as_resolved": "4%"}, "mean coordination number": {"bar": "missed, with an error in a change of 13% (15% among films), against a bar of 10% and 69% for predicting no change", "least_change_taken_as_resolved": "17%"}}, "failed": {"Tauc gap, between like materials": "an error in a change of 29%, against a bar of 9% and 24% for predicting no change"}}, "atoms_in_the_cell": {"As": 8, "Ge": 21, "Se": 69}, "density_g_per_cm3": 4.214, "youngs_modulus_gpa": 14.398, "mean_coordination": 2.51, "mean_bond_length_angstrom": 2.383, "formation_energy_ev_per_atom": -0.142, "static_dielectric_constant": 7.912, "refractive_index": 2.472, "tauc_gap_ev": 1.931, "bulk_modulus_gpa": 11.519, "shear_modulus_gpa": 5.573, "electronic_dielectric_constant": 6.075, "hse06_gap_between_levels_at_gamma_ev": 1.842, "failures": [], "structure_from_the_learned_potential": {"cubic_cell_side_angstrom": 14.449, "positions_angstrom": {"As": [[13.236, 4.38, 5.302], [4.326, 1.817, 11.497], [9.032, 6.549, 11.087], [7.985, 12.469, 11.536], [11.07, 3.639, 10.504], [1.226, 4.395, 13.427], [5.386, 4.282, 8.819], [3.947, 7.167, 9.354]], "Ge": [[4.255, 11.748, 6.57], [13.016, 6.493, 11.478], [9.272, 10.771, 0.105], [2.024, 13.598, 0.917], [8.786, 13.84, 2.422], [12.227, 1.011, 6.896], [9.401, 2.265, 2.247], [7.071, 5.051, 14.101], [9.271, 8.167, 7.812], [12.425, 0.345, 10.561], [3.169, 10.849, 0.894], [1.227, 0.975, 12.243], [4.961, 5.05, 1.882], [3.465, 8.114, 3.25], [13.016, 8.129, 8.251], [11.43, 7.256, 5.133], [6.087, 8.625, 5.78], [6.501, 13.78, 7.042], [4.261, 5.402, 5.501], [11.934, 9.611, 0.943], [8.834, 1.32, 5.594]], "Se": [[11.41, 11.756, 14.439], [7.148, 6.878, 12.601], [9.503, 3.204, 4.398], [11.854, 5.526, 3.588], [1.859, 9.691, 2.534], [13.597, 7.766, 6.001], [4.879, 9.6, 14.264], [9.995, 6.209, 6.704], [10.599, 1.502, 11.542], [3.211, 6.57, 1.478], [6.031, 12.385, 5.152], [11.087, 9.487, 8.662], [9.821, 8.563, 0.77], [0.797, 4.659, 3.994], [13.638, 8.581, 14.132], [8.5, 13.303, 8.268], [4.576, 13.31, 8.317], [10.675, 9.357, 4.281], [11.592, 12.675, 9.848], [1.661, 14.151, 6.064], [2.836, 0.095, 10.762], [8.247, 10.287, 12.497], [0.604, 8.911, 9.203], [0.534, 3.139, 2.233], [7.149, 5.942, 1.856], [4.999, 3.865, 14.277], [6.428, 6.283, 5.959], [8.755, 3.453, 13.6], [3.77, 9.043, 10.869], [10.743, 0.402, 1.576], [7.283, 1.194, 2.027], [12.442, 8.732, 12.094], [5.9, 0.589, 12.907], [8.759, 4.317, 10.208], [2.253, 1.303, 14.364], [13.777, 4.158, 0.476], [1.453, 11.78, 13.959], [2.06, 0.607, 3.962], [9.254, 13.569, 4.766], [3.44, 8.187, 13.074], [0.46, 13.881, 2.681], [12.294, 13.1, 6.349], [4.108, 12.837, 1.758], [11.656, 4.881, 12.541], [4.539, 9.517, 7.357], [13.045, 1.989, 4.893], [12.653, 5.981, 9.198], [4.249, 5.206, 10.728], [7.823, 11.798, 1.708], [10.108, 4.091, 0.953], [5.72, 12.795, 12.308], [7.736, 11.394, 9.387], [13.863, 13.928, 12.27], [3.41, 4.148, 7.323], [5.724, 2.02, 9.563], [5.604, 9.159, 3.494], [12.722, 9.791, 3.187], [8.214, 9.644, 6.227], [0.854, 6.415, 12.209], [10.053, 1.654, 7.615], [0.615, 3.121, 11.48], [2.685, 7.168, 5.264], [7.636, 7.695, 9.455], [1.647, 6.819, 8.651], [1.998, 11.861, 5.823], [6.578, 1.562, 6.232], [4.507, 3.742, 3.799], [13.578, 1.513, 8.81], [13.307, 12.314, 8.293]]}}, "structure_relaxed_by_dft": {"cubic_cell_side_angstrom": 14.397, "positions_angstrom": {"As": [[13.175, 4.426, 5.242], [4.292, 1.77, 11.525], [9.017, 6.55, 11.077], [7.921, 12.385, 11.476], [11.105, 3.641, 10.492], [1.17, 4.368, 13.378], [5.323, 4.241, 8.846], [3.921, 7.103, 9.351]], "Ge": [[4.246, 11.693, 6.556], [12.993, 6.528, 11.411], [9.228, 10.74, 0.099], [2.006, 13.525, 0.881], [8.726, 13.848, 2.381], [12.206, 1.031, 6.857], [9.368, 2.335, 2.25], [7.05, 5.002, 14.037], [9.26, 8.167, 7.786], [12.389, 0.32, 10.509], [3.191, 10.781, 0.877], [1.179, 0.954, 12.208], [4.96, 4.994, 1.9], [3.472, 8.065, 3.229], [12.972, 8.122, 8.199], [11.371, 7.297, 5.087], [6.057, 8.574, 5.778], [6.505, 13.724, 7.001], [4.242, 5.363, 5.505], [11.898, 9.589, 0.975], [8.812, 1.336, 5.577]], "Se": [[11.364, 11.735, 0.0], [7.048, 6.812, 12.51], [9.483, 3.248, 4.418], [11.797, 5.579, 3.509], [1.85, 9.61, 2.481], [13.559, 7.751, 5.943], [4.919, 9.528, 14.223], [9.989, 6.206, 6.687], [10.586, 1.505, 11.499], [3.195, 6.5, 1.473], [6.011, 12.335, 5.108], [11.061, 9.532, 8.568], [9.77, 8.551, 0.848], [0.79, 4.73, 3.938], [13.568, 8.499, 14.118], [8.519, 13.203, 8.189], [4.592, 13.265, 8.287], [10.643, 9.445, 4.316], [11.545, 12.612, 9.783], [1.626, 14.102, 6.018], [2.8, 0.064, 10.751], [8.257, 10.2, 12.422], [0.597, 8.855, 9.218], [0.563, 3.144, 2.235], [7.154, 5.888, 1.85], [4.994, 3.771, 14.271], [6.414, 6.229, 5.944], [8.783, 3.452, 13.536], [3.726, 8.953, 10.888], [10.698, 0.461, 1.546], [7.239, 1.28, 2.02], [12.401, 8.748, 12.055], [5.835, 0.516, 12.946], [8.811, 4.344, 10.117], [2.232, 1.296, 14.311], [13.677, 4.038, 0.446], [1.512, 11.699, 13.838], [2.001, 0.575, 3.895], [9.203, 13.525, 4.722], [3.48, 8.042, 13.099], [0.383, 13.811, 2.608], [12.254, 13.07, 6.304], [4.062, 12.789, 1.814], [11.629, 4.936, 12.512], [4.539, 9.471, 7.381], [13.05, 2.024, 4.86], [12.505, 5.995, 9.154], [4.132, 5.126, 10.737], [7.734, 11.831, 1.617], [10.081, 4.163, 0.948], [5.678, 12.688, 12.31], [7.752, 11.297, 9.317], [13.798, 13.821, 12.223], [3.358, 4.105, 7.312], [5.711, 2.002, 9.607], [5.611, 9.115, 3.487], [12.694, 9.866, 3.204], [8.19, 9.615, 6.19], [0.872, 6.396, 12.135], [10.04, 1.66, 7.602], [0.567, 3.1, 11.422], [2.7, 7.157, 5.271], [7.631, 7.686, 9.43], [1.629, 6.789, 8.518], [1.962, 11.796, 5.892], [6.551, 1.576, 6.219], [4.5, 3.688, 3.818], [13.567, 1.502, 8.776], [13.3, 12.293, 8.238]]}}, "run_times": ["melt and quench on a learned NEP in LAMMPS, and an anneal on PET-MAD-S 1.6, 6 runs (98 to 102 atoms): 1,160 to 1,791 s each on 4 vCPUs (AMD EPYC).", "r²SCAN+rVV10 relaxation in VASP, 6 runs (98 to 102 atoms): 426 to 1,219 s each on 16 vCPUs (AMD EPYC).", "r²SCAN response to a field in VASP, 4 runs (98 to 102 atoms): 933 to 2,775 s each on 16 vCPUs (AMD EPYC, Intel Xeon).", "r²SCAN+rVV10 force constants in VASP, 4 runs (98 to 102 atoms): 562 to 804 s each on 16 vCPUs (AMD EPYC, Intel Xeon).", "r²SCAN+rVV10 elastic constants in VASP, 6 runs (98 to 102 atoms): 815 to 1,258 s each on 16 vCPUs (AMD EPYC, Intel Xeon).", "HSE06 levels in VASP, 4 runs (98 to 102 atoms): 144 to 200 s each on 16 vCPUs (AMD EPYC).", "r²SCAN optical spectrum in VASP, 4 runs (98 to 102 atoms): 465 to 657 s each on 16 vCPUs (AMD EPYC)."]}